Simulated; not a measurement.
{"formula": "Ba9Sc2Si6O24", "space_group": "R-3", "property": "orbital make-up of the electronic states", "method": {"name": "r²SCAN, with Löwdin's projections of the states", "program": "our DFT code", "known_error": "In our tests on 61 crystals, our DFT code and VASP agreed within 0.05 eV on a centre and 1 point on a share nine times in ten, but another choice of orbitals often changes a share by 10 to 60% of itself, and typically moves a centre by 0.1 eV, or by 0.3 for an early metal's d and 0.7 for a metal's p."}, "notes": ["Our DFT code projects the states on free atoms' orbitals, made orthogonal by Löwdin's method, and our own script averages over energy, so counts and shares are approximate.", "A shell's centre is the mean energy of the middle 80% of its filled states, over all its element's atoms, and its marks are the means around their 10% and 90% points. Its count includes its share of the bonds, so a formally empty shell has one too.", "What a shell has below the lowest energy that is counted, as in the 2s bands of N, O and F, is left out, so its count can be short.", "Energies are from the valence-band top, and states are counted down to −12 eV, or −17 for Ba 5p. A shell may have gaps between its marks, so its centre is a mean and needn't be a level. Weight in a distant band can pull a mark far out, and the centre too.", "The shares of the highest filled and the lowest empty state are means over any states that are degenerate with them. Those within 0.3 eV can differ, since a flatter band nearby can outweigh that state.", "The rest of the states lies in shells that aren't named, such as most elements' outer s, or in no orbital, as between the atoms. Most metals' empty p shells aren't projected on, so their neighbours' counts and shares take in part of that weight.", "The empty d shell of Ba is projected on for the shares, and not for the counts.", "The d shells of Ba and Sc are wide enough to take in part of the neighbours' states, so their weight in the filled states can be too high.", "These states are calculated without spin–orbit coupling, which would split Ba 5p.", "The remaining notes are on the crystal's structure and ground state.", "The gap in r²SCAN is typically 20 to 30% too narrow, by our tests."], "values": {"filled_shells": {"Ba 5p": {"electrons_per_atom": 5.9, "centre_eV": -10.42, "lower_mark_eV": -10.7, "upper_mark_eV": -9.3}, "Sc 3d": {"electrons_per_atom": 1.2, "centre_eV": -3.18, "lower_mark_eV": -5.9, "upper_mark_eV": -1.2}, "Si 3p": {"electrons_per_atom": 0.9, "centre_eV": -3.43, "lower_mark_eV": -5.7, "upper_mark_eV": -1.7}, "O 2p": {"electrons_per_atom": 5.2, "centre_eV": -1.95, "lower_mark_eV": -4.6, "upper_mark_eV": -0.3}}, "shares_within_0.3_eV_of_the_valence_band_top_percent": {"O 2p": 95, "Ba 5d": 2, "the rest": 2}, "shares_within_0.3_eV_of_the_conduction_band_bottom_percent": {"Sc 3d": 76, "Ba 5d": 11, "O 2p": 7, "Si 3p": 2, "the rest": 4}, "shares_of_the_highest_filled_state_percent": {"O 2p": 96, "Ba 5d": 1, "Si 3p": 1, "the rest": 2}, "shares_of_the_lowest_empty_state_percent": {"Sc 3d": 64, "Ba 5d": 14, "O 2p": 4, "Si 3p": 4, "the rest": 13}}, "structure": {"cell": {"a": 9.882, "c": 21.979}, "sites": [["Ba", "3a", 0, 0, 0], ["Ba", "6c", 0, 0, 0.3364], ["Ba", "18f", 0.0043, 0.3103, 0.5579], ["Sc", "6c", 0, 0, 0.1646], ["Si", "18f", 0.0054, 0.359, 0.4095], ["O", "18f", 0.0046, 0.1986, 0.4263], ["O", "18f", 0.0094, 0.1774, 0.7812], ["O", "18f", 0.01, 0.8334, 0.8944], ["O", "18f", 0.0244, 0.41, 0.3394]], "relaxed_in": "r²SCAN", "starting_structure": "a calculated one from the Materials Project"}, "ground_state": {"method": "r²SCAN", "program": "our DFT code", "energy_above_hull_meV_per_atom": 0, "magnetic_order": "none"}, "notes_on_the_results": {"notes": ["The highest energy at which Ba 5p holds most of the states is −10.03 eV, and the next band begins 3.85 eV above that."]}, "run_times": {"this_property": ["Our DFT code, r²SCAN single point with density of states, 2 runs (41 atoms, 4×4×4 k-mesh, 7×7×7 k-mesh for the density of states): 84 to 87 s each on 16 vCPUs (AMD EPYC).", "Of these, the runs added for the analysis of the shells (methods run: r²SCAN) used 22 vCPU-minutes.", "Of these, the runs added for the analysis of the band edges (methods run: r²SCAN) used 23 vCPU-minutes.", "A calculation may also rest on runs that weren't added for it."]}}